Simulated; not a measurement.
{"formula": "La2PdPt", "space_group": "Amm2", "property": "orbital make-up of the electronic states", "method": {"name": "r²SCAN, with Löwdin's projections of the states", "program": "our DFT code", "known_error": "In our tests on 61 crystals, our DFT code and VASP agreed within 0.05 eV on a centre and 1 point on a share nine times in ten, but another choice of orbitals often changes a share by 10 to 60% of itself, and typically moves a centre by 0.1 eV, or by 0.3 for an early metal's d and 0.7 for a metal's p."}, "notes": ["Our DFT code projects the states on free atoms' orbitals, made orthogonal by Löwdin's method, and our own script averages over energy, so counts and shares are approximate.", "A shell's centre is the mean energy of the middle 80% of its filled states, over all its element's atoms, and its marks are the means around their 10% and 90% points. Its count includes its share of the bonds, so a formally empty shell has one too.", "Energies are from the Fermi level, and states are counted down to −12 eV, or −17 for La 5d. A shell may have gaps between its marks, so its centre is a mean and needn't be a level. Weight in a distant band can pull a mark far out, and the centre too.", "Densities of states are of both spins, and are converged to about 5%, except beside narrow peaks and in dips. Those at the Fermi level are averaged over about 0.1 eV, so beside a steep edge they take in its tail.", "The rest of the states lies in shells that aren't named, such as most elements' outer s, or in no orbital, as between the atoms. Most metals' empty p shells aren't projected on, so their neighbours' counts and shares take in part of that weight.", "The d shell of La is wide enough to take in part of the neighbours' states, so its weight in the filled states and at the Fermi level can be too high.", "The f shell of La is empty in the free atom, so its count is mixed in from other states, and its weight in the filled states and at the Fermi level depends much on the projection.", "These states are calculated without spin–orbit coupling, which would split Pt 5d."], "structure": {"cell": {"a": 4.595, "b": 3.984, "c": 11.11}, "sites": [["La", "2a", 0, 0, 0], ["La", "2b", 0.5, 0, 0.2697], ["Pd", "2a", 0, 0, 0.7237], ["Pt", "2b", 0.5, 0, 0.5447]], "relaxed_in": "r²SCAN", "starting_structure": "a calculated one from the Open Quantum Materials Database"}, "values": {"filled_shells": {"La 5d": {"electrons_per_atom": 2.1, "centre_eV": -2.44, "lower_mark_eV": -4.5, "upper_mark_eV": -0.2}, "La 4f": {"electrons_per_atom": 0.2, "centre_eV": -2.44, "lower_mark_eV": -4.1, "upper_mark_eV": -0.2}, "Pd 4d": {"electrons_per_atom": 9.2, "centre_eV": -3.39, "lower_mark_eV": -4.2, "upper_mark_eV": -2.6}, "Pt 5d": {"electrons_per_atom": 8.9, "centre_eV": -3.43, "lower_mark_eV": -4.2, "upper_mark_eV": -2.5}}, "states_at_the_fermi_level_per_eV_per_atom": 0.73, "mean_states_per_eV_per_atom_in_ranges_from_the_fermi_level": {"−1.5 to 0 eV": 0.35, "−0.3 to 0 eV": 0.69, "0 to 0.3 eV": 0.84, "0 to 1.5 eV": 1.0}, "shares_at_the_fermi_level_percent": {"La 5d": 63, "La 4f": 6, "Pt 5d": 4, "Pd 4d": 3, "the rest": 24}, "states_at_the_fermi_level_per_eV_per_atom_of_its_element": {"La 5d": 0.91, "La 4f": 0.094, "Pd 4d": 0.095, "Pt 5d": 0.12}}, "ground_state": {"method": "r²SCAN", "program": "our DFT code", "energy_above_hull_meV_per_atom": 0, "magnetic_order": "none"}, "notes_on_the_results": {"notes": ["Within 1.5 eV of the Fermi level the density of states, per eV and atom and averaged over about 0.1 eV, is highest (2.08) at the upper end of that range. Within 1.5 eV of the Fermi level it is lowest (0.064) at −1.30 eV."]}, "run_times": {"this_property": ["Our DFT code, r²SCAN single point with density of states (4 atoms, 800 k-points, 4,536-point k-mesh for the density of states): 33 s on 16 vCPUs (AMD EPYC)."]}}